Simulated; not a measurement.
{"formula": "ScZrNS", "space_group": "R3m", "property": "optical response and colour of a metal", "method": {"name": "r²SCAN", "program": "dft", "known_error": "In our tests on 21 metals, its reflectance near 633 nm missed the measured one by 4 percentage points in the median, but by 19 to 28 in copper, TiN and AuAl₂, and in an earlier test by 38 in VN."}, "notes": ["The spectrum is that of independent particles, without local fields or spin–orbit coupling. The free electrons' damping isn't calculated, but taken as 0.1 eV. The transitions between bands are smeared by 0.1 eV, and their lifetimes, which would smooth peaks and dips, are left out.", "A reflectance is a flat surface's at normal incidence, and the colour is that of its mirror reflection in daylight. They and ε are means over polarisations. The film is free-standing and has that mean ε, and the sunlight is AM1.5G. The sphere is far smaller than the wavelength, and a value for a range is a mean over photon energy.", "The lowest plasmon is taken as the first energy at which ε₁ rises through zero with an ε₂ under 2, or under 5 if that zero is sharp. The strongest peak of energy loss can lie far higher. Over 8 eV ε₁ often grazes zero, so the plasmon can be many eV wide, and another zero could have counted. Its energy hasn't been tested against measurement."], "caution": "The crystal's structure or ground state is in some doubt; see the notes after the results.", "structure": {"cell": {"a": 3.357, "c": 18.096}, "sites": [["Sc", "3a", 0, 0, 0], ["Zr", "3a", 0, 0, 0.2013], ["N", "3a", 0, 0, 0.5986], ["S", "3a", 0, 0, 0.7681]], "relaxed_in": "r²SCAN", "starting_structure": "a calculated one from the Alexandria database"}, "values": {"unscreened_plasma_energy_of_free_electrons_eV": 1.89, "least_unscreened_plasma_energy_over_polarisations_eV": 1.44, "polarisation_of_plasmon_and_onset": "across c", "lowest_plasmon_eV": 19.43, "interband_onset_eV": null, "reflectance_percent": {"450 nm": 39, "550 nm": 47, "633 nm": 49, "650 nm": 49}, "permittivity_at_633_nm": {"ε1": 0.8, "ε2": 14}, "interband_ε2": {"0.5 eV": 49, "0.75 eV": 42, "1 eV": 28, "1.25 eV": 22, "1.5 eV": 18, "2 eV": 14, "3 eV": 5.4, "5 eV": 7.6}, "colour_CIELAB": {"L*": 74, "a*": -2, "b*": 9, "C*": 9}, "sunlight_absorbed_by_an_opaque_piece_percent": 50, "daylight_through_a_10_nm_film_percent": 35, "width_of_hyperbolic_range_eV": 0.0, "absorption_of_a_small_sphere_in_water_um2_per_um3": {"400 to 700 nm": 24, "700 to 1350 nm": 6.2}, "mean_interband_ε2_from_800_to_2500_nm": 31}, "ground_state": {"method": "r²SCAN", "program": "dft", "energy_above_hull_meV_per_atom": 103, "magnetic_order": "none"}, "notes_on_the_results": {"notes": ["The free electrons' plasma energy is 1.89 eV (2.1 across c and 1.4 along c). The plasmon is given for light polarised across c, where the crystal conducts best. That polarisation's ε₁ first rises through zero at 0.18 eV, but with an ε₂ of 92 that is too damped to count as a plasmon. The lowest zero that is sharp, or has little loss, is the plasmon at 19.43 eV.", "Up to 8 eV, the mean ε₂ of the transitions between bands has a local peak of 9.7 at 4.7 eV. For light polarised across c, the ε₂ of the transitions between bands is already over 1 at 0.3 eV, the lowest energy that is looked at, so no onset is given. A clear window, in which it stays under 1 just above the plasmon, is looked for only where the plasmon lies under 5 eV.", "At 633 nm, by axis, ε is −2.1 + 13i across c and 6.6 + 17i along c. Depending on the polarisation, it reflects 50% across c and 46% along c, a contrast of 4 points.", "Between 0.5 and 5 eV, a small sphere of it in water absorbs with its most prominent peak at 2.89 eV, where its cross-section for each volume is 36 μm² per μm³ and ε is −1.2 + 7.6i for the polarisation that absorbs most. By 5 eV that cross-section has risen further, to 45. The sphere's plasmon needs ε₁ near −3.5 and a small ε₂.", "From 0.79 eV to 2.54 eV, ε₁ is negative for one polarisation and positive for another, and that is the widest of several such stretches. But to count as hyperbolic it has to be larger in size than ε₂ in both, and no such range is 0.05 eV wide. Within that stretch it comes nearest at 1.04 eV, where ε is −8.6 + 31i across c and 17 + 16i along c.", "The remaining notes are on the crystal's structure and ground state.", "The ground state's bands, in r²SCAN, touch or overlap only slightly, and that functional can close a real gap."]}, "run_times": {"this_property": ["r²SCAN single point with independent-particle optics (4 atoms, 1,323 k-points, 47 bands, k·p interpolation between the k-points): 38 s on 4 vCPUs (AMD EPYC)."]}}